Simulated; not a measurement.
{"formula": "Y4MgRh5", "space_group": "P4/mmm", "property": "Bader charges", "method": {"name": "r²SCAN, with Bader's analysis of the density", "program": "our DFT code", "known_error": "In our tests on over 100 crystals, our DFT code's and VASP's mean charges of an element differed by 0.01 e in the median, and by about 0.3 e at most, in perchlorates, where our DFT code's match a calculation with all the electrons."}, "notes": ["A Bader charge is not an oxidation state: in a salt it's usually smaller, and in an alloy it also counts how the atoms share the space.", "Our own script averages the atoms' charges, and gives any maximum of the density on a bond between two like atoms of a non-metal or metalloid to those atoms.", "Electrons between the atoms, as in an electride, count as an atom's unless the density has a maximum there."], "values": {"mean_charges_e": {"Y": 1.6, "Mg": 1.57, "Rh": -1.59}, "mean_basin_volumes_Å3": {"Y": 14.3, "Mg": 5.7, "Rh": 25.2}}, "structure": {"cell": {"a": 3.372, "c": 16.635}, "sites": [["Y", "2g", 0, 0, 0.1878], ["Y", "2g", 0, 0, 0.396], ["Mg", "1a", 0, 0, 0], ["Rh", "1d", 0.5, 0.5, 0.5], ["Rh", "2h", 0.5, 0.5, 0.0881], ["Rh", "2h", 0.5, 0.5, 0.2936]], "relaxed_in": "r²SCAN", "starting_structure": "a calculated one from the Alexandria database"}, "ground_state": {"method": "r²SCAN", "program": "our DFT code", "energy_above_hull_meV_per_atom": 15, "magnetic_order": "none"}, "run_times": {"this_property": ["Our DFT code, r²SCAN single point with Bader charges (10 atoms, 484 k-points): 27 s on 4 vCPUs (AMD EPYC)."]}}